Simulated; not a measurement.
{"formula": "In3SiF7", "space_group": "Cm", "property": "orbital make-up of the electronic states", "method": {"name": "r²SCAN+rVV10, with Löwdin's projections of the states", "program": "our DFT code", "known_error": "In our tests on 61 crystals, our DFT code and VASP agreed within 0.05 eV on a centre and 1 point on a share nine times in ten, but another choice of orbitals often changes a share by 10 to 60% of itself, and typically moves a centre by 0.1 eV, or by 0.3 for an early metal's d and 0.7 for a metal's p."}, "notes": ["Our DFT code projects the states on free atoms' orbitals, made orthogonal by Löwdin's method, and our own script averages over energy, so counts and shares are approximate.", "A shell's centre is the mean energy of the middle 80% of its filled states, over all its element's atoms, and its marks are the means around their 10% and 90% points. Its count includes its share of the bonds, so a formally empty shell has one too.", "What a shell has below the lowest energy that is counted, as in the 2s bands of N, O and F, is left out, so its count can be short.", "Energies are from the valence-band top, and states are counted down to −12 eV, or −17 for In 5s. A shell may have gaps between its marks, so its centre is a mean and needn't be a level. Weight in a distant band can pull a mark far out, and the centre too.", "The shares of the highest filled and the lowest empty state are means over any states that are degenerate with them. Those within 0.3 eV can differ, since a flatter band nearby can outweigh that state.", "The rest of the states lies in shells that aren't named, such as most elements' outer s, or in no orbital, as between the atoms.", "These states are calculated without spin–orbit coupling, which would split In 5p.", "The remaining notes are on the crystal's structure and ground state.", "The gap of a halide in r²SCAN+rVV10 is typically 25 to 35% too narrow, by our tests."], "values": {"filled_shells": {"In 5s": {"electrons_per_atom": 1.7, "centre_eV": -1.94, "lower_mark_eV": -6.2, "upper_mark_eV": -0.3}, "In 5p": {"electrons_per_atom": 0.6, "centre_eV": -3.86, "lower_mark_eV": -7.0, "upper_mark_eV": -0.8}, "Si 3p": {"electrons_per_atom": 0.7, "centre_eV": -7.58, "lower_mark_eV": -7.8, "upper_mark_eV": -6.0}, "F 2p": {"electrons_per_atom": 5.6, "centre_eV": -5.37, "lower_mark_eV": -7.7, "upper_mark_eV": -3.8}}, "shares_within_0.3_eV_of_the_valence_band_top_percent": {"In 5s": 77, "F 2p": 15, "In 5p": 6, "the rest": 1}, "shares_within_0.3_eV_of_the_conduction_band_bottom_percent": {"In 5p": 75, "In 5s": 11, "F 2p": 6, "the rest": 8}, "shares_of_the_highest_filled_state_percent": {"In 5s": 78, "F 2p": 16, "In 5p": 4, "the rest": 1}, "shares_of_the_lowest_empty_state_percent": {"In 5p": 75, "In 5s": 11, "F 2p": 5, "the rest": 8}}, "structure": {"cell": {"a": 7.763, "b": 7.684, "c": 6.874, "beta": 116.73}, "sites": [["In", "2a", 0, 0, 0], ["In", "4b", 0.0281, 0.2422, 0.5516], ["Si", "2a", 0.5291, 0, 0.1073], ["F", "2a", 0.0543, 0, 0.3566], ["F", "2a", 0.3946, 0, 0.2496], ["F", "2a", 0.6687, 0, 0.9796], ["F", "4b", 0.1719, 0.3427, 0.2835], ["F", "4b", 0.3864, 0.1563, 0.9444]], "relaxed_in": "r²SCAN+rVV10", "starting_structure": "a calculated one from the Alexandria database"}, "ground_state": {"method": "r²SCAN+rVV10", "program": "our DFT code", "energy_above_hull_meV_per_atom": 32, "magnetic_order": "none"}, "run_times": {"this_property": ["Our DFT code, r²SCAN+rVV10 single point with density of states (11 atoms, 100 k-points, 1,089-point k-mesh for the density of states): 30 s on 16 vCPUs (AMD EPYC)."]}}